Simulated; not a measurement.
{"material": "amorphous SiO₂/largely crystalline HfO₂ with an oxide layer of 50% Mg and 50% W", "family": "dipole layers between amorphous silica and largely crystalline hafnia", "design": {"dopant": "Mg", "codopant": "W", "share": 50}, "added_cations_1e14_per_cm2": {"Mg": 3.63, "W": 3.63}, "method": "Learned potentials made this structure. NEP89 quenched the two films, and PET-MAD relaxed them, and then, with every mass set to 25 u, melted the middle of the stack at 5000 K, held it at 3200 K for 4.5 ps, cooled it to 1400 K in 9 ps and then to 100 K, and relaxed it. r²SCAN at 500 eV (PAW, Γ point, dipole correction) then relaxed it for up to 12 steps, towards 0.12 eV/Å. Atoms tagged 0 stayed where the potentials put them, and those tagged 2 moved as one body. The undoped stacks' and crystalline oxides' values were calculated beforehand in the DFT code, with the same PAW files. A threshold shift is the vacuum step of a blank, which is the same stack with a layer of HfO₂, less this stack's.", "check_against_measurements": "This method missed its check: for six elements, differences between mean shifts were 0.32 V off, where 0.25 was allowed and predicting no change gives 0.44. That supports a large change's direction, and not its size. The other quantities are unchecked. No measured shift was compared for W.", "limits": "There is no silicon channel, gate metal or fixed charge, and the layer was put at the interface by hand. The potentials have no explicit long-range electrostatics. PET-MAD's energies favour large dipoles more than r²SCAN's do, so it probably exaggerates differences between layers. The slab's free faces can set its gap. The melt's height is fixed by an assumed volume for each oxide, which the added thickness mostly repeats.", "note": "This is one small glass. Its step scatters from glass to glass by 0.6 to 1.2 V, depending on the layer, so only the mean of many is a prediction. A state's shares are as the DFT code divides it among the atoms, and another division would give other shares.", "zero_of_the_shifts": "The blank only adds HfO₂ to HfO₂, which should shift nothing, yet its vacuum step lies 0.26 ± 0.05 V from that of the stack with no layer, for an unknown cause. So the zero of these shifts is unsure by about that much, and those from the blank were mostly more negative than the measured ones. This layer's mean shift is negative from the blank and positive from the stack with no layer, so the calculation doesn't show which way it moves a threshold.", "threshold_shift_of_all_cells_V": {"mean": -0.218, "standard_error": 0.084, "cells": 128, "mean_from_the_stack_with_no_layer": 0.047}, "r2SCAN": {"vacuum_step_hafnia_less_silica_eV": -1.888, "slab_gap_eV": 2.433, "highest_filled_state_shares": {"O": 0.95, "Si": 0.03, "Hf": 0.0, "Mg": 0.01, "W": 0.0}, "lowest_empty_state_shares": {"O": 0.36, "Si": 0.0, "Hf": 0.07, "Mg": 0.0, "W": 0.57}, "threshold_shift_V": 0.368, "largest_force_left_eV_per_angstrom": 0.111, "dopants": {"Mg": {"effective_coordination_number": 4.11, "oxygen_bond_angstrom": 2.026, "share_of_its_oxygens_on_Si": 0.33, "share_of_its_oxygens_on_Hf": 0.4}, "W": {"effective_coordination_number": 4.34, "oxygen_bond_angstrom": 1.831, "share_of_its_oxygens_on_Si": 0.0, "share_of_its_oxygens_on_Hf": 0.7}}, "Si_O_Si_bridges": 46, "oxygens_on_one_Si": 5, "O_O_bonds": 0}, "structure_from_the_learned_potentials": {"cell_angstrom": [10.5, 10.5, 29.0], "elements": "O Si O Si O O O Si O O Si Si O O Si Si O Si O Si O O O O O O Si O O Si Si O Si O O O O O O O O O Si O Si Si Si Si O O O O O O O O Si Si O O O O Si Si O O Si O O O O Si O O Hf O Hf O O O O O O O Hf Hf O Hf O O O O O O O O O O O Hf O Hf O O O Hf Hf O Hf O Hf O O O O Hf O O O O O Hf Hf Hf O Hf O Hf O O O O O Hf Hf O Hf Hf Hf O Hf O Hf O O Mg O O O O O W O O O O O O O O Mg Mg W O W O W Mg", "tags": "100110101110011100010110001110011100100000011001011110001000101100111110121121111111111222122111222222212111222122212121222111112221211222211122111111111111111111111111", "positions_angstrom": [[3.966, 8.086, 11.859], [8.084, 5.656, 6.431], [2.458, 1.23, 7.628], [9.334, 1.535, 13.147], [4.269, 6.341, 9.797], [4.621, 7.228, 5.336], [2.601, 2.738, 9.68], [8.967, 0.831, 7.016], [5.995, 6.21, 11.81], [7.183, 10.45, 10.629], [2.458, 1.41, 10.611], [7.81, 8.662, 6.633], [7.625, 8.585, 8.266], [6.004, 8.276, 10.352], [5.01, 7.17, 10.947], [6.695, 9.365, 9.414], [8.011, 5.58, 8.06], [2.859, 3.557, 5.598], [8.404, 7.239, 6.104], [7.61, 6.526, 11.835], [5.014, 1.647, 7.074], [0.15, 7.832, 13.083], [9.553, 1.942, 14.683], [6.356, 9.006, 6.001], [0.539, 3.223, 7.796], [4.599, 8.04, 7.8], [6.754, 1.713, 11.137], [9.506, 4.506, 10.162], [9.961, 9.422, 10.826], [5.016, 5.669, 5.75], [3.93, 6.607, 8.226], [0.983, 0.868, 10.248], [1.252, 7.357, 9.136], [5.439, 1.88, 12.122], [9.648, 1.973, 6.067], [4.716, 5.544, 7.328], [9.836, 2.845, 12.28], [10.43, 6.488, 8.784], [6.643, 5.344, 5.666], [5.637, 10.237, 8.589], [2.336, 6.854, 7.984], [2.965, 3.714, 7.21], [6.07, 1.26, 8.221], [7.51, 3.178, 11.131], [3.379, 9.628, 11.912], [10.417, 3.417, 6.277], [4.815, 8.59, 6.27], [0.212, 9.257, 12.295], [9.85, 0.458, 8.31], [1.826, 9.43, 12.263], [7.888, 7.8, 12.77], [2.729, 1.969, 12.105], [1.657, 7.067, 10.625], [3.967, 4.629, 5.003], [7.546, 1.38, 7.574], [0.984, 8.976, 8.875], [4.086, 1.608, 12.952], [3.644, 0.997, 6.485], [3.87, 9.921, 6.055], [9.304, 4.615, 6.046], [3.446, 0.065, 10.566], [1.226, 3.705, 5.295], [9.062, 5.823, 9.292], [8.866, 3.915, 11.524], [8.76, 9.914, 6.228], [3.258, 1.998, 5.239], [0.15, 10.181, 9.507], [7.022, 2.034, 15.659], [6.041, 2.018, 9.634], [8.223, 6.725, 10.356], [10.045, 0.027, 13.095], [2.073, 2.758, 8.162], [1.442, 2.425, 20.329], [3.25, 9.124, 22.175], [4.076, 4.613, 14.715], [8.457, 7.736, 20.364], [1.498, 8.01, 22.46], [1.446, 7.522, 20.292], [3.246, 8.086, 18.429], [5.441, 8.243, 16.464], [7.851, 1.193, 12.543], [6.842, 2.866, 18.58], [10.267, 8.0, 18.42], [2.73, 5.388, 15.98], [3.383, 6.672, 19.843], [5.005, 3.802, 18.526], [5.009, 2.539, 20.325], [10.249, 0.097, 23.563], [8.497, 4.194, 23.989], [4.996, 4.194, 23.997], [1.154, 3.226, 16.66], [8.5, 1.388, 23.938], [1.501, 9.448, 23.987], [4.897, 5.278, 19.933], [5.68, 5.777, 15.154], [6.753, 10.396, 17.976], [10.248, 9.124, 22.174], [8.497, 9.446, 23.989], [4.998, 6.637, 23.94], [3.25, 5.344, 23.565], [10.245, 1.347, 21.978], [3.25, 0.093, 23.566], [1.495, 6.638, 23.932], [4.907, 0.45, 16.348], [1.494, 1.39, 23.936], [10.33, 1.268, 19.893], [10.054, 6.584, 19.857], [3.133, 5.525, 13.327], [6.749, 0.095, 23.565], [3.251, 3.874, 22.174], [8.497, 2.759, 22.463], [10.376, 4.859, 18.727], [6.744, 3.875, 22.176], [3.25, 1.347, 21.983], [4.999, 9.445, 23.992], [10.406, 1.367, 16.355], [6.743, 6.598, 21.983], [5.087, 7.803, 20.317], [6.746, 9.126, 22.173], [0.073, 0.023, 18.107], [10.248, 6.596, 21.979], [8.497, 8.01, 22.463], [6.747, 5.343, 23.567], [1.543, 9.146, 18.737], [1.507, 10.357, 20.274], [6.652, 1.147, 19.832], [6.828, 10.002, 14.465], [8.633, 9.356, 18.249], [1.501, 4.196, 23.989], [3.25, 6.598, 21.982], [5.002, 1.388, 23.942], [8.698, 10.42, 16.45], [8.5, 6.635, 23.933], [3.21, 1.2, 19.881], [6.646, 6.629, 19.776], [10.249, 3.872, 22.174], [4.998, 8.007, 22.464], [1.5, 2.758, 22.462], [10.249, 5.344, 23.562], [8.508, 0.043, 19.849], [3.353, 1.691, 16.506], [4.957, 0.082, 19.777], [4.997, 2.757, 22.466], [6.747, 1.349, 21.982], [8.018, 7.192, 15.612], [7.506, 9.724, 12.605], [1.678, 0.874, 15.759], [2.4, 5.384, 18.604], [4.496, 3.528, 16.548], [8.265, 4.466, 17.055], [8.478, 5.252, 12.494], [8.652, 3.83, 18.592], [7.361, 7.7, 18.132], [9.727, 2.356, 18.114], [0.18, 5.976, 16.302], [6.016, 5.663, 17.857], [3.385, 2.54, 18.394], [2.888, 0.128, 18.055], [8.653, 2.581, 20.341], [3.952, 2.483, 14.32], [4.704, 9.51, 18.014], [2.044, 6.864, 12.44], [6.788, 0.389, 15.991], [8.22, 5.231, 19.815], [1.362, 4.971, 17.083], [4.073, 10.459, 13.128], [6.476, 6.83, 16.428], [9.201, 7.032, 14.094]]}, "structure_after_r2SCAN": {"cell_angstrom": [10.5, 10.5, 29.0], "elements": "O Si O Si O O O Si O O Si Si O O Si Si O Si O Si O O O O O O Si O O Si Si O Si O O O O O O O O O Si O Si Si Si Si O O O O O O O O Si Si O O O O Si Si O O Si O O O O Si O O Hf O Hf O O O O O O O Hf Hf O Hf O O O O O O O O O O O Hf O Hf O O O Hf Hf O Hf O Hf O O O O Hf O O O O O Hf Hf Hf O Hf O Hf O O O O O Hf Hf O Hf Hf Hf O Hf O Hf O O Mg O O O O O W O O O O O O O O Mg Mg W O W O W Mg", "tags": "100110101110011100010110001110011100100000011001011110001000101100111110121121111111111222122111222222212111222122212121222111112221211222211122111111111111111111111111", "positions_angstrom": [[3.971, 8.092, 11.839], [8.084, 5.656, 6.431], [2.458, 1.23, 7.628], [9.309, 1.52, 13.026], [4.3, 6.346, 9.792], [4.621, 7.228, 5.336], [2.593, 2.738, 9.676], [8.967, 0.831, 7.016], [6.034, 6.23, 11.83], [7.204, 10.454, 10.568], [2.434, 1.395, 10.577], [7.81, 8.662, 6.633], [7.625, 8.585, 8.266], [6.025, 8.286, 10.371], [5.032, 7.167, 10.954], [6.694, 9.36, 9.398], [8.011, 5.58, 8.06], [2.859, 3.557, 5.598], [8.404, 7.239, 6.104], [7.662, 6.508, 11.856], [5.014, 1.647, 7.074], [0.188, 7.829, 13.087], [9.403, 2.028, 14.541], [6.356, 9.006, 6.001], [0.539, 3.223, 7.796], [4.599, 8.04, 7.8], [6.743, 1.712, 11.104], [9.491, 4.479, 10.102], [9.94, 9.413, 10.823], [5.016, 5.669, 5.75], [3.93, 6.607, 8.226], [0.958, 0.859, 10.238], [1.248, 7.363, 9.118], [5.422, 1.866, 12.091], [9.648, 1.973, 6.067], [4.716, 5.544, 7.328], [9.861, 2.784, 12.133], [10.43, 6.488, 8.784], [6.643, 5.344, 5.666], [5.637, 10.237, 8.589], [2.336, 6.854, 7.984], [2.965, 3.714, 7.21], [6.07, 1.26, 8.221], [7.482, 3.186, 11.121], [3.361, 9.617, 11.87], [10.417, 3.417, 6.277], [4.815, 8.59, 6.27], [0.205, 9.244, 12.284], [9.85, 0.458, 8.31], [1.809, 9.456, 12.225], [7.984, 7.771, 12.789], [2.689, 1.952, 12.069], [1.663, 7.102, 10.601], [3.967, 4.629, 5.003], [7.546, 1.38, 7.574], [0.984, 8.976, 8.875], [4.057, 1.587, 12.881], [3.644, 0.997, 6.485], [3.87, 9.921, 6.055], [9.304, 4.615, 6.046], [3.431, 0.058, 10.525], [1.226, 3.705, 5.295], [9.062, 5.826, 9.283], [8.865, 3.892, 11.466], [8.76, 9.914, 6.228], [3.258, 1.998, 5.239], [0.134, 10.169, 9.501], [6.845, 2.057, 15.347], [6.018, 2.031, 9.619], [8.244, 6.719, 10.365], [10.023, 0.014, 13.089], [2.073, 2.758, 8.162], [1.239, 2.535, 20.089], [3.052, 9.206, 21.938], [4.03, 4.631, 14.509], [8.281, 7.818, 20.126], [1.3, 8.092, 22.223], [1.238, 7.642, 20.064], [3.065, 8.216, 18.209], [5.263, 8.361, 16.254], [7.833, 1.162, 12.455], [6.666, 2.936, 18.349], [10.088, 8.081, 18.161], [2.546, 5.352, 15.687], [3.154, 6.776, 19.59], [4.837, 3.889, 18.317], [4.824, 2.628, 20.091], [10.051, 0.179, 23.326], [8.299, 4.276, 23.752], [4.798, 4.276, 23.76], [0.847, 3.375, 16.433], [8.302, 1.47, 23.701], [1.302, 9.53, 23.75], [4.625, 5.37, 19.678], [5.547, 5.886, 14.965], [6.607, 10.509, 17.776], [10.05, 9.206, 21.937], [8.299, 9.528, 23.752], [4.8, 6.719, 23.703], [3.052, 5.426, 23.328], [10.047, 1.429, 21.742], [3.052, 0.175, 23.329], [1.297, 6.72, 23.695], [4.757, 0.512, 16.177], [1.296, 1.472, 23.699], [10.138, 1.37, 19.675], [9.863, 6.681, 19.599], [3.122, 5.493, 13.102], [6.55, 0.177, 23.328], [3.053, 3.956, 21.937], [8.298, 2.841, 22.226], [10.125, 5.016, 18.367], [6.546, 3.957, 21.939], [3.052, 1.429, 21.746], [4.801, 9.527, 23.756], [10.266, 1.462, 16.176], [6.545, 6.68, 21.746], [4.876, 7.884, 20.083], [6.548, 9.208, 21.936], [-0.112, 0.123, 17.902], [10.05, 6.678, 21.742], [8.299, 8.092, 22.226], [6.549, 5.425, 23.33], [1.355, 9.257, 18.517], [1.323, 10.457, 20.056], [6.473, 1.225, 19.601], [6.659, 9.992, 14.27], [8.446, 9.449, 18.047], [1.303, 4.278, 23.752], [3.051, 6.679, 21.745], [4.804, 1.47, 23.705], [8.529, 10.474, 16.236], [8.302, 6.717, 23.696], [3.022, 1.309, 19.641], [6.439, 6.726, 19.555], [10.051, 3.954, 21.937], [4.8, 8.089, 22.227], [1.302, 2.84, 22.225], [10.051, 5.426, 23.325], [8.338, 0.133, 19.65], [3.237, 1.777, 16.294], [4.769, 0.181, 19.549], [4.799, 2.839, 22.229], [6.549, 1.431, 21.745], [7.884, 7.297, 15.522], [7.517, 9.665, 12.489], [1.541, 1.03, 15.567], [2.076, 5.633, 18.262], [4.388, 3.626, 16.368], [8.044, 4.479, 16.761], [8.509, 5.202, 12.468], [8.443, 3.925, 18.326], [7.134, 7.831, 17.959], [9.525, 2.453, 17.897], [-0.016, 6.102, 15.79], [5.867, 5.759, 17.663], [3.176, 2.678, 18.171], [2.705, 0.241, 17.844], [8.464, 2.688, 20.108], [3.886, 2.487, 14.23], [4.516, 9.611, 17.79], [1.982, 6.868, 12.402], [6.633, 0.428, 15.76], [8.016, 5.319, 19.552], [1.108, 5.116, 16.736], [4.035, 10.454, 13.094], [6.306, 6.948, 16.24], [9.317, 6.985, 14.212]]}, "run_times": ["melt and quench of 2 cells with the learned potential PET-MAD, 64 runs (168 atoms): 2,163 to 6,279 s each on 4 vCPUs (AMD EPYC, Intel Xeon).", "r²SCAN relaxation, 128 runs (168 atoms): 108 to 1,215 s each on 16 vCPUs (AMD EPYC, Intel Xeon).", "HSE06 single point, 4 runs (168 atoms): 489 to 774 s each on 16 vCPUs (AMD EPYC)."]}